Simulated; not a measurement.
{"formula": "ScRh3Zn2", "space_group": "P-3m1", "property": "Bader charges", "method": {"name": "r²SCAN, with Bader's analysis of the density", "program": "our DFT code", "known_error": "In our tests on over 100 crystals, our DFT code's and VASP's mean charges of an element differed by 0.01 e in the median, and by about 0.3 e at most, in perchlorates, where our DFT code's match a calculation with all the electrons."}, "notes": ["Sites are numbered by element in the order of the structure's list, and are given only where an element's atoms differ by 0.05 e or more.", "A Bader charge is not an oxidation state: in a salt it's usually smaller, and in an alloy it also counts how the atoms share the space.", "Our own script averages the atoms' charges, and gives any maximum of the density on a bond between two like atoms of a non-metal or metalloid to those atoms.", "Electrons between the atoms, as in an electride, count as an atom's unless the density has a maximum there."], "values": {"mean_charges_e": {"Sc": 1.58, "Rh": -0.75, "Zn": 0.34}, "charges_of_unlike_sites_e": {"Rh1": -0.67, "Rh2": -0.8}, "mean_basin_volumes_Å3": {"Sc": 9.2, "Rh": 17.8, "Zn": 11.4}}, "structure": {"cell": {"a": 4.335, "c": 5.247}, "sites": [["Sc", "1a", 0, 0, 0], ["Rh", "1b", 0, 0, 0.5], ["Rh", "2d", "1/3", "2/3", 0.1822], ["Zn", "2d", "1/3", "2/3", 0.6729]], "relaxed_in": "r²SCAN", "starting_structure": "a calculated one from the Alexandria database"}, "ground_state": {"method": "r²SCAN", "program": "our DFT code", "energy_above_hull_meV_per_atom": 0, "magnetic_order": "none"}, "run_times": {"this_property": ["Our DFT code, r²SCAN single point with Bader charges (6 atoms, 1,152 k-points): 19 s on 4 vCPUs (AMD EPYC)."]}}